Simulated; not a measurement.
{"formula": "Sr2CaTi3O9", "space_group": "Fmm2", "property": "refractive index and optical absorption", "method": {"name": "r²SCAN by independent particles, moved to HSE06's gap, without excitons, local fields, phonons or spin–orbit coupling", "program": "dft", "known_error": "In our tests on 54 crystals with direct gaps over 1.2 eV, it missed the refractive index measured below the gap by 3% on average, while Abbe numbers were about a quarter too high, and absorption near the edge was often only half the measured."}, "notes": ["The onsets share the error of HSE06's gap. In our tests on 25 oxides of early transition metals to which it gave 2 to 4 eV, HSE06 missed the measured gap, mostly an edge of absorption, by 0.4 eV on average, and was usually too wide.", "Coordinates of k are in the reciprocal axes of the conventional cell.", "The remaining notes are on the crystal's structure and ground state.", "The gap in r²SCAN is typically 20 to 30% too narrow, by our tests."], "structure": {"cell": {"a": 7.729, "b": 23.17, "c": 7.829}, "sites": [["Sr", "4a", 0, 0, -0.0012], ["Sr", "4a", 0, 0, 0.5], ["Sr", "8c", 0, 0.1676, 0.0068], ["Ca", "8c", 0, 0.1663, 0.5092], ["Ti", "8b", 0.25, 0.25, 0.2598], ["Ti", "16e", 0.2492, 0.0844, 0.7555], ["O", "8b", 0.25, 0.25, 0.0036], ["O", "8c", 0, 0.073, 0.7412], ["O", "8c", 0, 0.0967, 0.2682], ["O", "8c", 0, 0.236, 0.264], ["O", "8d", 0.2187, 0, 0.2501], ["O", "16e", 0.2087, 0.1672, 0.7435], ["O", "16e", 0.2388, 0.0844, 1.0005]], "relaxed_in": "r²SCAN", "starting_structure": "a calculated one from the Alexandria database"}, "values": {"refractive_index_at_long_wavelengths": 2.23, "electronic_permittivity": 4.96, "refractive_index_at_589_nm": 2.31, "refractive_index_at_589_nm_by_polarisation": {"along a": 2.31, "along b": 2.31, "along c": 2.32}, "birefringence_at_long_wavelengths": 0.006, "birefringence_at_589_nm": 0.004, "abbe_number": 19, "onset_of_direct_absorption_at_1_per_μm_eV": 3.87, "onset_above_band_gap_eV": 0.29, "onset_of_direct_absorption_at_10_per_μm_eV": 4.11, "direct_absorption_at_589_nm_per_μm": 0, "efficiency_of_an_ideal_solar_cell_0.5_μm_thick_by_direct_absorption_percent": 0.3}, "ground_state": {"method": "r²SCAN", "program": "dft", "energy_above_hull_meV_per_atom": 13, "magnetic_order": "none"}, "notes_on_the_results": {"notes": ["Every transition is moved up by 1.09 eV, which makes the least direct gap 3.58 eV, as in HSE06. That is also its band gap.", "The transition across r²SCAN's least direct gap, at the zone-boundary point k = (0, 1, 0), is forbidden or nearly so: its Kane energy 2|p|²/m is under 0.01 eV. The first transition at that point whose mean Kane energy is 1 eV or more lies 0.45 eV higher.", "The polarisations' onsets lie close together: their spread, from where one reaches 1 per μm to where all do, is 0.07 eV.", "Up to 11 eV, the mean ε₂, smoothed by 0.1 eV, has peaks of 9.3 at 5.9 eV and 5.0 at 9.2 eV."]}, "run_times": {"this_property": ["HSE06 single point with band energies (30 atoms, 25 k-points, bands at 7 k-points): 59 s on 16 vCPUs (AMD EPYC).", "r²SCAN single point with independent-particle optics (30 atoms, 48 k-points, 24-point k-mesh for the optics, 260 bands, k·p interpolation between the k-points): 3.5 min on 4 vCPUs (AMD EPYC).", "r²SCAN single point with independent-particle optics (30 atoms, 48 k-points, 1 k-point for the optics, 101 empty bands): 67 s on 4 vCPUs (AMD EPYC).", "Together these used 34 vCPU-minutes."]}}